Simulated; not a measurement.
{"formula": "K2CeSi6O15", "space_group": "C2/c", "property": "relaxed structure and formation energy", "method": {"name": "r²SCAN", "program": "dft", "known_error": "On oxides and halides in our tests, it missed measured formation enthalpies by 0.07 eV per atom and volumes by 1% on average. Its competing phases and elements may have used any of our builds. Put on one zero, their energies agreed within 0.13 meV per atom in nine of ten, but about one magnetic run in fifty ended in another state."}, "notes": ["A learned potential took the relaxation's first steps, and DFT finished it. No distortion of lower symmetry was looked for, except any that an order of spins or orbitals brings, so the crystal may be unstable against one.", "The hull is built from a list of measured and predicted phases of these elements, in the same method. Most of those were relaxed by a learned potential and then loosely by DFT, which in a few left the potential's cell as it was.", "A label such as Si1 counts that element's sites, in the structure's order.", "The formation energy is relative to bcc K, fcc Ce, diamond Si and O₂ molecules.", "Our list of phases has no other structure of this formula, so none was compared.", "The gap in r²SCAN is typically 20 to 30% too narrow, by our tests."], "values": {"formation_energy_eV_per_atom": -3.024, "energy_above_hull_meV_per_atom": 0, "cohesive_energy_eV_per_atom": 6.2, "band_gap_eV": 2.63, "gap_is_direct": true, "least_direct_gap_eV": 2.63, "density_g_per_cm3": 3.08, "volume_Å3_per_atom": 14.08, "magnetic_order": "none", "dimensions_of_bonding": 3, "is_polar": false, "nearest_neighbours_Å": {"Si–O": 1.59, "Ce–O": 2.2, "K–O": 2.73}, "neighbours": {"K": "12 O at 2.73 to 3.60 Å and 1 Si at 3.45 Å [1 more O at 4.03 Å]", "Ce": "6 O (2 at 2.20, 2 at 2.26 and 2 at 2.27 Å) [CeO₆ octahedron, angles 84 to 101°]", "Si1, Si2 and Si3": "4 O at 1.59 to 1.65 Å [SiO₄ tetrahedron, angles 104 to 114°]", "O1": "2 Si at 1.65 Å (134° apart) and 2 K at 2.97 Å", "O2": "1 Si at 1.59 Å, 1 Ce at 2.20 Å and 1 K at 3.24 Å", "O3 and O5": "1 Si at 1.60 Å, 1 Ce at 2.26 to 2.27 Å and 2 K at 2.84 to 3.12 Å", "O4 and O8": "2 Si at 1.62 to 1.64 Å (132 to 143° apart) and 1 K at 2.73 to 2.84 Å", "O6": "2 Si at 1.63 Å (144° apart) and 2 K at 3.46 and 3.57 Å", "O7": "2 Si at 1.62 Å (155° apart) and 1 K at 3.25 Å"}, "shortest_distances_of_other_pairs_Å": {"Si–Si": 2.99, "Ce–Si": 3.54, "K–Ce": 3.74}, "lowest_mixture_of_other_formulas": [{"formula": "K2CeSi3O9", "space_group": "P6_3/m", "share_of_atoms": 0.625, "formation_energy_eV_per_atom": -3.009, "structure_is_by_analogy": true}, {"formula": "SiO2", "space_group": "P3_221", "share_of_atoms": 0.375, "formation_energy_eV_per_atom": -3.021, "structure_is_from": "the Materials Project"}], "energy_above_that_mixture_meV_per_atom": -10}, "measured": ["Measured at an unlisted temperature: a = 17.612 Å, b = 8.698 Å, c = 11.854 Å and β = 132.14° (Kristallografiya 22, 382, 1977; COD 1530137). The relaxed volume is 0.4% larger. In the measured cell, the relaxed fractional coordinates put every atom within 0.04 Å of its measured place.", "Measured: volume 14.03 Å³/atom (diffraction)."], "structure": {"cell": {"a": 17.609, "b": 8.726, "c": 11.868, "beta": 132.15}, "sites": [["K", "8f", 0.0771, 0.1749, -0.0013], ["Ce", "4e", 0, 0.166, 0.25], ["Si", "8f", 0.0958, 0.4673, 0.7732], ["Si", "8f", 0.1651, 0.2618, 0.6444], ["Si", "8f", 0.225, 0.0307, 0.8777], ["O", "4e", 0, 0.6067, 0.25], ["O", "8f", 0.0809, 0.3527, 0.2426], ["O", "8f", 0.0916, 0.149, 0.5027], ["O", "8f", 0.0952, 0.3727, 0.6548], ["O", "8f", 0.1064, 0.021, 0.7929], ["O", "8f", 0.202, 0.4245, 0.9436], ["O", "8f", 0.2364, 0.3695, 0.6372], ["O", "8f", 0.2443, 0.1648, 0.8027]], "relaxed_in": "r²SCAN", "before_relaxation": {"source": "a measured one from the Crystallography Open Database", "space_group": "C2/c", "cell": {"a": 17.612, "b": 8.698, "c": 11.854, "beta": 132.14}, "sites": [["K", "8f", 0.0793, 0.1764, 0.0024], ["Ce", "4e", 0, 0.1664, 0.25], ["Si", "8f", 0.0956, 0.4683, 0.7734], ["Si", "8f", 0.1642, 0.2619, 0.644], ["Si", "8f", 0.2251, 0.0292, 0.8777], ["O", "4e", 0, 0.6056, 0.25], ["O", "8f", 0.0805, 0.3525, 0.2432], ["O", "8f", 0.0904, 0.1509, 0.5008], ["O", "8f", 0.0953, 0.3737, 0.6552], ["O", "8f", 0.1074, 0.017, 0.7943], ["O", "8f", 0.202, 0.425, 0.9444], ["O", "8f", 0.2359, 0.3696, 0.6379], ["O", "8f", 0.2429, 0.1636, 0.8015]]}}, "notes_on_the_results": {"notes": ["Through its 6 O, Ce shares corners with 6 Si. Through its 4 O, each Si shares corners with 1 Ce and 3 Si (Si–O–Si 132 to 155°). That count leaves out K.", "The relaxed crystal is itself among the listed phases, one from the Materials Project, and the Materials Project or the COD lists a sample in its space group.", "No moments survive from a start with parallel spins.", "The band gap is direct, at a point near k = (0.79, 0, −0.6). The conduction bands are as low at the zone-boundary point k = (1, 0, 0), to within 0.01 eV. Here k is in the reciprocal axes of the conventional cell."]}, "run_times": {"relaxation_and_ground_state": ["The learned potential PET-MAD, first guess at the structure, which DFT may not use (48 atoms): 16 s on 4 vCPUs (AMD EPYC).", "r²SCAN single point, 2 runs (48 atoms): 17 s (18 k-points, spin-polarised) and 19 s (72 k-points) on 16 vCPUs (AMD EPYC).", "r²SCAN relaxation (48 atoms, 18 k-points, 6 steps): 22 s on 16 vCPUs (AMD EPYC).", "r²SCAN single point with band energies, 3 runs (48 atoms, 18 k-points): from 14 s (bands at 20 k-points) to 30 s (bands at 47 k-points) on 16 vCPUs (AMD EPYC), summing to 73 s.", "Together these used 36 vCPU-minutes."]}}